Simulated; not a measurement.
{"formula": "Sn4As3", "space_group": "R-3m", "property": "relaxed structure and ground state", "method": {"name": "r²SCAN0", "program": "dft", "in_general": "The crystal is relaxed with density functional theory in a plane-wave PAW code, using r²SCAN0, a hybrid of r²SCAN with a quarter of exact exchange, with spin. DFT starts from a learned potential's guess (PET-MAD or PET-OMat) where that lies near the starting structure, and from the starting structure too where the guess goes far. A few collinear magnetic orders are tried wherever a moment survives, and the relaxation keeps the starting symmetry unless such an order lowers it. All this is at 0 K, for perfectly ordered crystals, without zero-point energy, spin–orbit coupling, a Hubbard U or long-range dispersion forces. Here r²SCAN relaxes each crystal first and searches its magnetic orders. r²SCAN0 then relaxes it again on a coarser k-mesh, and its energy is corrected to the usual mesh by the change that r²SCAN shows between the two. In HSE06, where we tested it, that leaves an error of about 2 meV per atom in an insulator, and up to 20 in a metal. Where both functionals give a crystal no moments and a gap of over 0.15 eV, and r²SCAN shows that the coarser mesh displaces its structure, that is corrected in the same way."}, "notes": ["r²SCAN0 began from r²SCAN's result, and ran on a coarser k-mesh. Its energy is corrected to the usual mesh by the change that r²SCAN shows between the two, which in a metal leaves it uncertain by 5 to 20 meV per atom."], "values": {"volume_Å3_per_atom": 25.37, "density_g_per_cm3": 6.54, "formation_energy_eV_per_atom": 0.017, "band_gap_eV": 0.0, "magnetic_order": "none"}, "structure": {"cell": {"a": 4.078, "c": 36.995}, "sites": [["Sn", "6c", 0, 0, 0.1342], ["Sn", "6c", 0, 0, 0.29], ["As", "3a", 0, 0, 0], ["As", "6c", 0, 0, 0.4309]], "relaxed_in": "r²SCAN0", "starting_structure": "a calculated one from the Materials Project", "before_relaxation": {"space_group": "R-3m", "cell": {"a": 4.113, "c": 36.492}, "sites": [["Sn", "6c", 0, 0, 0.1352], ["Sn", "6c", 0, 0, 0.2891], ["As", "3a", 0, 0, 0], ["As", "6c", 0, 0, 0.43]]}}, "measured": ["Measured at an unlisted temperature: a = 4.083 Å and c = 36.002 Å (Philosophical Magazine, Serie 7 20, 913, 1935; COD 1010003). Cells that old were often given in kX units, and so may be 0.2% too short. The relaxed volume is 2.5% larger. Only the cell is compared, since that entry's coordinates are uncertain."], "notes_on_the_results": {"notes": ["Relaxed Sn₄As₃: space group R-3m, 7 atoms in the primitive cell, 25.37 Å³ per atom, 6.54 g/cm³", "Neighbours: Sn1 has 3 As at 2.72 Å and 3 Sn at 3.36 Å. Sn2 has 6 As (3 at 2.85 and 3 at 3.09 Å) [SnAs₆ octahedron, angles 82 to 93°]. As1 has 6 Sn at 2.85 Å. As2 has 6 Sn (3 at 2.72 and 3 at 3.09 Å).", "The strongest bonds, judged by their lengths, form layers, and the shortest contact between those is Sn–Sn at 3.36 Å.", "Formation energy: 0.017 eV per atom, from grey Sn (space group Fd-3m) and grey As (space group R-3m).", "Magnetism: no moments.", "r²SCAN had relaxed the crystal to 25.40 Å³ per atom.", "Band gap (r²SCAN0): none, so it is a metal."]}, "run_times": {"this_calculation": ["The learned potential PET-MAD, first guess at the structure, which DFT may not use (7 atoms): 8 s on 4 vCPUs (AMD EPYC).", "r²SCAN single point, 5 runs (7 atoms): from 4 s (196 k-points, light settings) to 16 s (675 k-points) on 4 vCPUs, summing to 39 s.", "r²SCAN relaxation, 2 runs (7 atoms, 5 steps): 23 s (675 k-points) and 50 s (256 k-points) on 4 vCPUs.", "r²SCAN0 relaxation (7 atoms, 100 k-points, 6 steps): 31 min on 16 vCPUs (Intel Xeon).", "Together these used 8.4 vCPU-hours."]}}